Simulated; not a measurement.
{"formula": "Ca4CoSn8", "space_group": "Pmm2", "property": "orbital make-up of the electronic states", "method": {"name": "r²SCAN, with Löwdin's projections of the states", "program": "our DFT code", "known_error": "In our tests on 61 crystals, our DFT code and VASP agreed within 0.05 eV on a centre and 1 point on a share nine times in ten, but another choice of orbitals often changes a share by 10 to 60% of itself, and typically moves a centre by 0.1 eV, or by 0.3 for an early metal's d and 0.7 for a metal's p."}, "notes": ["Our DFT code projects the states on free atoms' orbitals, made orthogonal by Löwdin's method, and our own script averages over energy, so counts and shares are approximate.", "A shell's centre is the mean energy of the middle 80% of its filled states, over all its element's atoms, and its marks are the means around their 10% and 90% points. Its count includes its share of the bonds, so a formally empty shell has one too.", "Energies are from the Fermi level, and states are counted down to −12 eV, or −17 for Sn 5s and Sn 5p. A shell may have gaps between its marks, so its centre is a mean and needn't be a level. Weight in a distant band can pull a mark far out, and the centre too.", "Densities of states are of both spins, and are converged to about 5%, except beside narrow peaks and in dips. Those at the Fermi level are averaged over about 0.1 eV, so beside a steep edge they take in its tail.", "The rest of the states lies in shells that aren't named, such as most elements' outer s, or in no orbital, as between the atoms. Most metals' empty p shells aren't projected on, so their neighbours' counts and shares take in part of that weight.", "The empty d shell of Ca is projected on for the shares, and not for the counts.", "The d shell of Ca is wide enough to take in part of the neighbours' states, so its weight at the Fermi level can be too high.", "These states are calculated without spin–orbit coupling, which would split Sn 5p.", "The remaining notes are on the crystal's structure and ground state.", "r²SCAN puts the magnetic metals Cr, Fe and Co too low in energy beside many of their compounds, so one that has been made can seem unstable, most of all where that element is among its competing phases."], "values": {"filled_shells": {"Co 3d": {"electrons_per_atom": 8.1, "centre_eV": -1.63, "lower_mark_eV": -3.0, "upper_mark_eV": -0.6}, "Sn 5s": {"electrons_per_atom": 1.6, "centre_eV": -7.1, "lower_mark_eV": -9.3, "upper_mark_eV": -3.1}, "Sn 5p": {"electrons_per_atom": 3.0, "centre_eV": -2.42, "lower_mark_eV": -6.4, "upper_mark_eV": -0.6}}, "states_at_the_fermi_level_per_eV_per_atom": 0.5, "mean_states_per_eV_per_atom_in_ranges_from_the_fermi_level": {"−1.5 to 0 eV": 0.67, "−0.3 to 0 eV": 0.48, "0 to 0.3 eV": 0.51, "0 to 1.5 eV": 0.45}, "shares_at_the_fermi_level_percent": {"Sn 5p": 51, "Ca 3d": 22, "Co 3d": 16, "Sn 5s": 7, "the rest": 4}, "states_at_the_fermi_level_per_eV_per_atom_of_its_element": {"Ca 3d": 0.36, "Co 3d": 1.03, "Sn 5s": 0.055, "Sn 5p": 0.41}}, "structure": {"cell": {"a": 4.522, "b": 4.644, "c": 16.159}, "sites": [["Ca", "1a", 0, 0, 0], ["Ca", "1b", 0, 0.5, 0.4898], ["Ca", "1c", 0.5, 0, 0.1789], ["Ca", "1d", 0.5, 0.5, 0.6942], ["Co", "1a", 0, 0, 0.7994], ["Sn", "1a", 0, 0, 0.3391], ["Sn", "1a", 0, 0, 0.6453], ["Sn", "1b", 0, 0.5, 0.1565], ["Sn", "1b", 0, 0.5, 0.8603], ["Sn", "1c", 0.5, 0, 0.5283], ["Sn", "1c", 0.5, 0, 0.8524], ["Sn", "1d", 0.5, 0.5, 0.0195], ["Sn", "1d", 0.5, 0.5, 0.3228]], "relaxed_in": "r²SCAN", "starting_structure": "a calculated one from the Alexandria database"}, "ground_state": {"method": "r²SCAN", "program": "our DFT code", "energy_above_hull_meV_per_atom": 106, "magnetic_order": "none"}, "notes_on_the_results": {"notes": ["Within 1.5 eV of the Fermi level the density of states, per eV and atom and averaged over about 0.1 eV, is highest (0.86) at the lower end of that range. Within 1.5 eV of the Fermi level it is lowest (0.29) at the upper end of that range."]}, "run_times": {"this_property": ["Our DFT code, r²SCAN single point with density of states, 2 runs (13 atoms, 192 k-points, 840-point k-mesh for the density of states): 1.7 to 2.2 min each on 16 vCPUs.", "Of these, the runs added for the analysis of the shells (methods run: r²SCAN) used 36 vCPU-minutes.", "Of these, the runs added for the analysis of the Fermi level (methods run: r²SCAN) used 27 vCPU-minutes.", "A calculation may also rest on runs that weren't added for it."]}}